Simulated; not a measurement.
{"formula": "(BrF4)(AsF6)", "space_group": "P-1", "property": "electric field gradients and quadrupole couplings", "method": {"name": "r²SCAN+rVV10", "program": "dft", "known_error": "In our tests on 74 crystals, 83 quadrupole couplings of various elements lay typically 10% from the measured ones, and within 25% four times in five, though small ones can be far off."}, "notes": ["The gradients are for atoms at rest. Vzz is the tensor's principal value of largest size. A coupling is the size of eQVzz/h, for the isotope's tabulated quadrupole moment Q (Stone, IAEA, INDC(NDS)-0833, 2021). A site's number counts its element's sites in the structure's order.", "The remaining notes are on the crystal's structure and ground state.", "In a crystal of molecules, the gap in r²SCAN+rVV10 was typically 35 to 45% narrower than by G₀W₀ in our tests."], "caution": "The crystal's structure or ground state is in some doubt; see the notes after the results.", "values": {"sites": {"As": {"Vzz_1e21_V_per_m2": -5.92, "asymmetry": 0.57, "isotope": "75As", "quadrupole_coupling_size_MHz": 44.5, "highest_NQR_line_MHz": 23.4}, "Br": {"Vzz_1e21_V_per_m2": -27.8, "asymmetry": 0.5, "Vzz_axis": "at 45° to its shortest bond (to F)", "isotope": "79Br", "quadrupole_coupling_size_MHz": 208, "highest_NQR_line_MHz": 108}, "F1": {"Vzz_1e21_V_per_m2": 21.8, "asymmetry": 0.02}, "F2": {"Vzz_1e21_V_per_m2": 33.1, "asymmetry": 0.1}, "F3": {"Vzz_1e21_V_per_m2": 21.1, "asymmetry": 0.02}, "F4": {"Vzz_1e21_V_per_m2": 20.9, "asymmetry": 0.07}, "F5": {"Vzz_1e21_V_per_m2": 19.0, "asymmetry": 0.18}, "F6": {"Vzz_1e21_V_per_m2": 16.5, "asymmetry": 0.45}, "F7": {"Vzz_1e21_V_per_m2": 20.0, "asymmetry": 0.09}, "F8": {"Vzz_1e21_V_per_m2": 22.7, "asymmetry": 0.12}, "F9": {"Vzz_1e21_V_per_m2": 23.0, "asymmetry": 0.08}, "F10": {"Vzz_1e21_V_per_m2": 32.9, "asymmetry": 0.1}}}, "structure": {"cell": {"a": 5.871, "b": 7.152, "c": 9.104, "alpha": 79.64, "beta": 70.97, "gamma": 80.44}, "sites": [["As", "2i", 0.0589, 0.2984, 0.2926], ["Br", "2i", 0.3822, 0.0213, 0.7518], ["F", "2i", 0.0361, 0.6913, 0.5105], ["F", "2i", 0.0846, 0.1059, 0.8223], ["F", "2i", 0.1375, 0.2581, 0.1008], ["F", "2i", 0.0823, 0.4797, 0.7479], ["F", "2i", 0.2185, 0.8048, 0.6748], ["F", "2i", 0.1945, 0.0549, 0.3341], ["F", "2i", 0.3344, 0.374, 0.2651], ["F", "2i", 0.3532, 0.901, 0.9441], ["F", "2i", 0.3849, 0.1699, 0.5735], ["F", "2i", 0.4772, 0.2048, 0.803]], "relaxed_in": "r²SCAN+rVV10", "starting_structure": "a guess, made by putting other elements into another crystal's structure, and relaxing or resizing it with learned potentials"}, "ground_state": {"method": "r²SCAN+rVV10", "program": "dft", "energy_above_hull_meV_per_atom": 2, "magnetic_order": "none"}, "notes_on_the_results": {"notes": ["By Löwdin's projections, Br's p orbital along the axis of Vzz holds 1.05 electrons, and the two across it 0.86 each on average. These counts move charge from anions to cations, so they compare only between sites with like neighbours, and to about 0.03 electron. In our tests an imbalance of under 0.2 electron followed the gradient poorly.", "The remaining notes are on the crystal's structure and ground state.", "The crystal's relaxation moved far from the starting structure."]}, "run_times": {"this_property": ["r²SCAN+rVV10 single point with electric field gradients (24 atoms, 128 k-points): 37 s on 16 vCPUs (Intel Xeon).", "r²SCAN+rVV10 single point (24 atoms, 128 k-points): 40 s on 16 vCPUs (Intel Xeon).", "Together these used 21 vCPU-minutes."]}}